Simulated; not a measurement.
{"formula": "ScHf2Pt9", "space_group": "P4/mmm", "property": "optical response and colour of a metal", "method": {"name": "r²SCAN", "program": "dft", "known_error": "In our tests on 21 metals, its reflectance near 633 nm missed the measured one by 4 percentage points in the median, but by 19 to 28 in copper, TiN and AuAl₂, and in an earlier test by 38 in VN."}, "notes": ["The spectrum is that of independent particles, without local fields or spin–orbit coupling. The free electrons' damping isn't calculated, but taken as 0.1 eV. The transitions between bands are smeared by 0.1 eV, and their lifetimes, which would smooth peaks and dips, are left out.", "A reflectance is a flat surface's at normal incidence, and the colour is that of its mirror reflection in daylight. They and ε are means over polarisations. The film is free-standing and has that mean ε, and the sunlight is AM1.5G. The sphere is far smaller than the wavelength, and a value for a range is a mean over photon energy. The dip is the lowest clear local minimum from 390 to 750 nm, and its place is only rough.", "The lowest plasmon is taken as the first energy at which ε₁ rises through zero with an ε₂ under 2, or under 5 if that zero is sharp."], "structure": {"cell": {"a": 3.999, "c": 11.978}, "sites": [["Sc", "1a", 0, 0, 0], ["Hf", "2g", 0, 0, 0.3306], ["Pt", "1c", 0.5, 0.5, 0], ["Pt", "2e", 0, 0.5, 0.5], ["Pt", "2h", 0.5, 0.5, 0.3339], ["Pt", "4i", 0, 0.5, 0.1673]], "relaxed_in": "r²SCAN", "starting_structure": "a calculated one from the Alexandria database"}, "values": {"unscreened_plasma_energy_of_free_electrons_eV": 3.38, "polarisation_of_plasmon_and_onset": "none, as they are those of the mean ε", "lowest_plasmon_eV": null, "interband_onset_eV": null, "reflectance_percent": {"450 nm": 59, "550 nm": 54, "633 nm": 60, "650 nm": 59}, "permittivity_at_633_nm": {"ε1": 19, "ε2": 39}, "dip_in_reflectance": {"wavelength_nm": 540, "reflectance_percent": 53}, "interband_ε2": {"0.5 eV": 15, "0.75 eV": 16, "1 eV": 13, "1.25 eV": 14, "1.5 eV": 19, "2 eV": 38, "3 eV": 31, "5 eV": 9.5}, "colour_CIELAB": {"L*": 79, "a*": 5, "b*": -3, "C*": 6}, "sunlight_absorbed_by_an_opaque_piece_percent": 46, "daylight_through_a_10_nm_film_percent": 14, "width_of_hyperbolic_range_eV": 0.0, "absorption_of_a_small_sphere_in_water_um2_per_um3": {"400 to 700 nm": 6.8, "700 to 1350 nm": 2.2}, "mean_interband_ε2_from_800_to_2500_nm": 15}, "ground_state": {"method": "r²SCAN", "program": "dft", "energy_above_hull_meV_per_atom": 0, "magnetic_order": "none"}, "notes_on_the_results": {"notes": ["The mean ε₁ first rises through zero at 0.57 eV, but with an ε₂ of 22 that is too damped to count as a plasmon. The mean ε has no plasmon up to 24 eV.", "Up to 8 eV, the mean ε₂ of the transitions between bands has local peaks of 39 at 2.0 eV, 33 at 2.8 eV and 22 at 4.4 eV. It is already over 1 at 0.3 eV, the lowest energy that is looked at, so no onset is given.", "Between 0.5 and 5 eV, a small sphere of it in water absorbs with its most prominent peak at 3.80 eV, where its cross-section for each volume is 30 μm² per μm³ and ε is −1.8 + 13i for the polarisation that absorbs most. By 5 eV that cross-section has risen further, to 46. The sphere's plasmon needs ε₁ near −3.5 and a small ε₂.", "From 2.93 eV to 3.02 eV, ε₁ is negative for one polarisation and positive for another. But to count as hyperbolic it has to be larger in size than ε₂ in both, and no such range is 0.05 eV wide. Within that stretch it comes nearest at 2.97 eV, where ε is −2.0 + 33i across c and 1.7 + 32i along c."]}, "run_times": {"this_property": ["r²SCAN single point with independent-particle optics (12 atoms, 324 k-points, 162-point k-mesh for the optics, 231 bands, k·p interpolation between the k-points): 3.3 min on 4 vCPUs (AMD EPYC)."]}}